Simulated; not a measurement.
{"formula": "Tl2ReCl5F", "space_group": "I4mm", "property": "effective masses", "method": {"name": "r²SCAN+rVV10 without spin–orbit coupling or phonons, as the bare bands' conductivity masses, averaged over each edge's carriers at 300 K", "program": "The DFT code and BoltzTraP2 26.3.1"}, "notes": ["A carrier's mass is the harmonic mean over directions.", "The distance to the next band is the least at one k-point, among the states within 0.1 eV of the edge.", "The masses are averaged over magnetic domains.", "Spin–orbit coupling on its heavy atoms can change the masses markedly.", "The moments are held in their order, which a real crystal may have lost at 300 K. Another order, even of nearly the same energy, can halve or double a heavy mass.", "The remaining notes are on the crystal's structure and ground state.", "Without a U, the gap in r²SCAN+rVV10 of a compound with moments on an open d shell can be several times too narrow.", "With spin–orbit coupling a gap in r²SCAN+rVV10 is usually too narrow, so it needn't be nearer the real one than the gap without.", "The magnetic orders were compared without spin–orbit coupling, which is strong on Re, and can change which is lowest.", "r²SCAN+rVV10 can choose the wrong magnetic order, or give one to a crystal that really has none."], "caution": "Some of these results are doubtful; see the notes after them.", "structure": {"cell": {"a": 6.859, "c": 9.48}, "sites": [["Tl", "4b", 0, 0.5, 0], ["Re", "2a", 0, 0, 0.2486], ["Cl", "2a", 0, 0, 0.4957], ["Cl", "8c", 0.243, 0.243, 0.2472], ["F", "2a", 0, 0, 0.0429]], "relaxed_in": "r²SCAN+rVV10", "starting_structure": "a calculated one from the Alexandria database"}, "values": {"electron_mass_mₑ": 7.1, "electron_masses_by_direction_mₑ": {"in the ab plane": 6.0, "along c": 11}, "electron_density_of_states_mass_mₑ": 7.3, "effective_density_of_conduction_states_at_300_K_per_cm3": 4.9e+20, "distance_to_the_next_conduction_band_of_its_spin_eV": 0.14, "hole_mass_mₑ": 3.1, "hole_masses_by_direction_mₑ": {"in the ab plane": 3.8, "along c": 2.2}, "hole_density_of_states_mass_mₑ": 4.2, "effective_density_of_valence_states_at_300_K_per_cm3": 2.2e+20, "distance_to_the_next_valence_band_of_its_spin_eV": 0.03}, "ground_state": {"method": "r²SCAN+rVV10", "program": "dft", "energy_above_hull_meV_per_atom": 20, "magnetic_order": "antiferromagnetic"}, "notes_on_the_results": {"notes": ["The gap of these bands, 1.68 eV, is well under HSE06's, 2.81, so their edges may be other states than the real ones, or have other shapes.", "The magnetic cell is twice as large as the crystal's primitive cell. That folds the bands, so the next band can be the same one, brought from another wavevector."], "on_the_method": {"known_error": "We have no test on magnets or on bands as narrow as its electrons' and holes', whose masses depend strongly on the functional, and whose real carriers often hop as small polarons."}}, "run_times": {"this_property": ["r²SCAN+rVV10 single point with band energies, 6 runs (18 atoms, 96 k-points, spin-polarised): from 18 s (bands at 1 k-point) to 2.7 min (bands at 320 k-points) on 16 vCPUs, summing to 7.5 min.", "BoltzTraP2, band interpolation and Boltzmann transport (18 atoms, 12 bands, 222 irreducible k-points): 4 s on 4 vCPUs (AMD EPYC).", "Together these used 2.0 vCPU-hours."]}}